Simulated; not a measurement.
{"formula": "Ba2MgBiSb", "space_group": "Cmc2_1", "property": "point defect", "of": {"defect": "C on Bi's site"}, "method": {"name": "DD-RSH-CAM supercell at one k-point, with the atoms held where r²SCAN+rVV10 left them after a search in PBEsol, and corrected for its size", "program": "Our DFT code for the hybrid's energies, with VASP 6.6.1 for the search and the defect's orbitals, our DFT code for the band gap and the permittivities, and pydefect 0.10.1 for the correction", "known_error": "Four deep acceptors' levels were 0.4 to 1.2 eV deeper than measured. Those checks against measurement, and any on this hybrid's levels in the notes, took its energies from VASP, and weren't repeated with our DFT code's, which are used here."}, "notes": ["Charges from +1 to −1 were calculated, in a supercell of 50 atoms whose images lie 12.8 Å apart. There, at one mean-value k-point, away from Γ, VASP relaxed eleven defect structures with PBEsol, and then, with r²SCAN+rVV10, the best at each charge that the defect held. A relaxation stops, often at its first step in the second functional, once it is predicted to gain under 4 meV more in the first or 8 meV in the second, and that gain is counted. One that runs out of steps may have up to 50 meV left. The size correction (after Kumagai and Oba) uses a static permittivity of 15.3 to 15.9 by axis.", "Each charge's spin was chosen at a k-point that splits degenerate levels, and in PBEsol unless another came close there, so a higher one may be the true one. Only the nearest neighbours are listed, so longer bonds may be left out.", "The remaining notes are on the crystal's structure and ground state.", "The ground state's two gaps alone don't show whether spin–orbit coupling has inverted the bands.", "Without spin–orbit coupling, the gap in r²SCAN+rVV10 of a compound of Pb, Bi or Po can be far wider than the real one, as it is in PbTe and Bi₂Te₃.", "With spin–orbit coupling a gap in r²SCAN+rVV10 is usually too narrow, unless the bands are inverted, so it needn't be nearer the real one than the gap without."], "caution": "Some of these results are doubtful; see the notes after them.", "values": {"host_band_gap_eV": 1.25, "stable_charges": [1, 0, -1], "transition_levels": [{"charges": "+1/0", "above_valence_band_eV": 0.1, "below_conduction_band_eV": 1.15}, {"charges": "0/-1", "above_valence_band_eV": 0.81, "below_conduction_band_eV": 0.44}]}, "structure": {"cell": {"a": 4.957, "b": 18.597, "c": 8.423}, "sites": [["Ba", "4a", 0, 0.033, 0], ["Ba", "4a", 0, 0.2022, 0.3171], ["Mg", "4a", 0, 0.4085, 0.145], ["Bi", "4a", 0, 0.1693, 0.7258], ["Sb", "4a", 0, 0.44, 0.7946]], "relaxed_in": "r²SCAN+rVV10", "starting_structure": "a calculated one from the Open Quantum Materials Database"}, "ground_state": {"method": "r²SCAN+rVV10", "program": "our DFT code", "energy_above_hull_meV_per_atom": 5, "magnetic_order": "none"}, "notes_on_the_results": {"notes": ["VASP then ran DD-RSH-CAM on four of the defect's structures and on the perfect cell, with the atoms held. Those are the states that were stable in r²SCAN or might become so, and the hybrid hasn't tested any other charge. The valence-band top is the perfect cell's highest level, moved by r²SCAN's step from its k-point to the true top, and the gap of 1.3 eV is DD-RSH-CAM's by our DFT code. These values leave out spin–orbit coupling, which narrows the ground state's gap by 0.30 eV. DD-RSH-CAM's share of exact exchange falls from 100% at short range to 11% at long range, which is the inverse of the crystal's electronic permittivity, and is half way between at 0.4 Å. Our DFT code then ran each of VASP's DD-RSH-CAM supercells again, with its own PAW files, starting from VASP's spins, and sought no other spin. The hybrid's energies and forces, the potentials for its size corrections and the perfect cell's levels are all our DFT code's. VASP's runs give only the shapes and heights of the defect's orbitals, which decide whether a state counts, and the atoms' shares of the spin.", "As the Fermi level rises through the gap, the defect's charge goes from +1 to 0, then −1. (+1/0) lies 0.10 eV above the valence-band top and 1.15 eV below the conduction-band bottom. (0/−1) lies 0.81 eV above the valence-band top and 0.44 eV below the conduction-band bottom.", "Counting from the valence-band top, the study from r²SCAN+rVV10's energies, in HSE06's gap of 1.2 eV, has (0/−1) at 0.65 eV. That puts (0/−1) 0.55 eV below HSE06's conduction-band bottom.", "At a charge of −1, it has 2 Mg at 2.29 Å and 4 Ba at 2.99 to 3.23 Å, where Bi had 2 Mg at 2.95 Å and 4 Ba at 3.43 to 3.53 Å. At a charge of 0, with one unpaired electron and 73% of the atoms' spin on one C, it has 2 Mg at 2.25 Å and 2 Ba at 2.82 Å, where Bi had 2 Mg at 2.95 Å and 4 Ba at 3.43 to 3.53 Å (of which 2 Ba are now 4.29 Å away), and lies 1.0 Å off the site. At a charge of +1, with two unpaired electrons and 71% of the atoms' spin on one C, it has 2 Mg at 2.26 Å and 2 Ba at 2.94 Å, where Bi had 2 Mg at 2.95 Å and 4 Ba at 3.43 to 3.53 Å (of which 2 Ba are now 4.45 Å away), and lies 1.1 Å off the site.", "The level (+1/0) lies so near the valence-band top that the charge +1 may not be stable.", "Another form of this crystal is 1 meV per atom lower, so this one may be unstable to a distortion that this supercell can't hold."]}, "run_times": {"this_property": ["Our DFT code, r²SCAN DFPT permittivity and Born charges with their ground state (10 atoms, 60 k-points, 225-point k-mesh for the density and further k-points of its own for the field's response): 76 s on 16 vCPUs (AMD EPYC).", "Our DFT code, RPA@r²SCAN dielectric matrix at one q-point with its ground state (10 atoms, 3 k-points, 1,620 empty bands, 150 eV screening cutoff): 76 s on 16 vCPUs (AMD EPYC).", "Our DFT code, DD-RSH-CAM single point (10 atoms, 48 k-points): 94 s on 32 vCPUs (AMD EPYC).", "Our DFT code, DD-RSH-CAM's screened stand-in single point with band energies (10 atoms, 48 k-points, bands at 2 k-points): 2.0 min on 32 vCPUs (AMD EPYC).", "Our DFT code, r²SCAN single point, 2 runs (10 atoms): 15 s (24 k-points) and 37 s (144 k-points) on 4 vCPUs (AMD EPYC).", "Our DFT code, r²SCAN single point with band energies, 2 runs (10 atoms, 24 k-points): 18 s (bands at 9 k-points) and 37 s (bands at 47 k-points) on 4 vCPUs (AMD EPYC).", "Our DFT code, HSE06 single point with band energies (10 atoms, 48 k-points, bands at 2 k-points): 1.8 min on 32 vCPUs (AMD EPYC).", "Our DFT code, r²SCAN single point with band energies (10 atoms, 48 k-points, bands at 4 k-points): 18 s on 4 vCPUs (AMD EPYC).", "Our DFT code, r²SCAN DFPT Γ-point phonons, permittivity and Born charges with their ground state (10 atoms, 60 k-points, 225-point k-mesh for the density and further k-points of its own for the field's response): 2.5 min on 16 vCPUs (AMD EPYC).", "pydefect, finite-size charge corrections, 16 runs: 2 to 3 s each on 4 vCPUs (AMD EPYC), summing to 35 s.", "pydefect, finite-size charge corrections, 2 runs: 2 s each on 16 vCPUs.", "Our DFT code, DD-RSH-CAM single point of a supercell, 5 runs (50 atoms, 1 k-point): from 2.5 min to 13 min on 4 vCPUs (Intel Xeon), summing to 41 min.", "Its runs, timed or not, include those on the perfect crystal, and the semilocal search for the defect's structures."]}}